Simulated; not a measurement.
{"formula": "C8H9BO5", "space_group": "P-1", "property": "spin–orbit splittings at the band edges", "method": {"name": "r²SCAN with spin–orbit coupling", "program": "dft", "known_error": "In our tests on 11 semiconductors with no atom heavier than tellurium, r²SCAN's split-off energies were typically 5% under the measured ones (in Carrier and Wei, arXiv:cond-mat/0403409), while its gaps are usually too narrow, and its spin splittings have had only one test against measurement (Sakano et al., arXiv:1205.3005)."}, "notes": ["The bands, and so the gap, were made self-consistent with spin–orbit coupling, with no atom moved.", "The crystal has an inversion, which with time reversal keeps every level twofold, so no band's spins are split.", "Coordinates of k are in the reciprocal axes of the conventional cell.", "The remaining notes are on the crystal's structure and ground state.", "In a crystal of molecules, the gap in r²SCAN+rVV10 was typically 35 to 45% narrower than by G₀W₀ in our tests."], "values": {"r²SCAN_gap_without_the_coupling_eV": 3.53, "r²SCAN_gap_with_the_coupling_eV": 3.53, "valence_top_at": "zone-boundary point k = (0.5, 0.5, 0.5)", "conduction_bottom_at": "zone-boundary point k = (0.5, 0, 0)", "valence_spin_splitting_meV": 0, "valence_spin_splitting_coefficient_α_eV_Å": 0, "conduction_spin_splitting_meV": 0, "conduction_spin_splitting_coefficient_α_eV_Å": 0}, "structure": {"cell": {"a": 4.736, "b": 7.699, "c": 11.956, "alpha": 78.89, "beta": 77.89, "gamma": 76.73}, "sites": [["C", "2i", 0.0698, 0.1325, 0.3411], ["C", "2i", 0.0916, 0.9967, 0.8007], ["C", "2i", 0.1045, 0.8514, 0.743], ["C", "2i", 0.0991, 0.84, 0.2287], ["C", "2i", 0.1652, 0.5731, 0.8655], ["C", "2i", 0.2582, 0.9672, 0.3669], ["C", "2i", 0.268, 0.9937, 0.8897], ["C", "2i", 0.2725, 0.8216, 0.3116], ["H", "2i", 0.0429, 0.4503, 0.1489], ["H", "2i", 0.1056, 0.7284, 0.1847], ["H", "2i", 0.1271, 0.6344, 0.9437], ["H", "2i", 0.2421, 0.3822, 0.5118], ["H", "2i", 0.3149, 0.5836, 0.6325], ["H", "2i", 0.323, 0.4459, 0.8734], ["H", "2i", 0.3955, 0.9521, 0.4315], ["H", "2i", 0.4198, 0.6948, 0.3332], ["H", "2i", 0.4272, 0.1364, 0.0271], ["B", "2i", 0.0591, 0.2913, 0.4078], ["O", "2i", 0.1735, 0.5635, 0.5902], ["O", "2i", 0.2334, 0.1275, 0.9382], ["O", "2i", 0.2797, 0.2844, 0.4655], ["O", "2i", 0.2902, 0.6883, 0.7674], ["O", "2i", 0.4599, 0.846, 0.9139]], "relaxed_in": "r²SCAN+rVV10", "starting_structure": "a measured one from the Crystallography Open Database"}, "ground_state": {"method": "r²SCAN+rVV10", "program": "dft", "energy_above_hull_meV_per_atom": 217, "magnetic_order": "none"}, "notes_on_the_results": {"notes": ["Without the coupling, neither edge is a threefold level that lies clear of the other bands, so no split-off energy is given."]}, "run_times": {"this_property": ["r²SCAN single point, 2 runs (46 atoms): 7 s (24 k-points) and 23 s (112 k-points) on 16 vCPUs.", "r²SCAN single point with band energies, 2 runs (46 atoms, 24 k-points): 12 s (bands at 68 k-points) and 25 s (bands at 115 k-points) on 16 vCPUs.", "r²SCAN+SOC single point with band energies (46 atoms, 24 k-points, with a search for the band edges over many further k-points): 17 s on 16 vCPUs (AMD EPYC).", "Together these used 22 vCPU-minutes."]}}